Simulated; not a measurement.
{"material": "CaZrO₃/K₀.₅Ag₀.₅TaO₃ on KTaO₃(001)", "family": "junctions of perovskite oxides", "design": {"substrate": "KTaO3", "face": "001", "first": "CaZrO3", "second": "K0.5Ag0.5TaO3"}, "junction": "CaZrO₃/K₀.₅Ag₀.₅TaO₃ on KTaO₃(001)", "structure": "perovskite", "substrate": "KTaO₃", "face": "(001)", "method": {"program": "dft", "version": "0.2.0 for most permittivities and relaxations of superlattices", "settings": "PAW at 520 eV. Each layer is relaxed in r²SCAN as a strained bulk crystal. Its band edges are those of a dielectric-dependent hybrid, which is PBE0 with its share of exact exchange set once to the inverse of the layer's electronic permittivity in r²SCAN. r²SCAN adds the shifts from a finer k-mesh and from spin–orbit coupling. The potentials at the atoms of an r²SCAN superlattice line up the two layers, whose middles are held while the interfaces relax, and the barriers are the mean of its two interfaces'."}, "check_against_measurements": {"summary": "The barrier for holes was compared with five measured junctions (Schafranek et al., 2011; Treske et al., 2015; Baniecki et al., 2017; Kim et al., 2019; Hoffmann et al., 2026), which are too few for a verdict. Two of the five are photoemission values that their authors think 0.3 and 0.4 eV too small, and two more junctions were left out since laboratories disagree. Its mean error was 0.58 eV in a value, more than the measured values' mean size of 0.34 eV, and 0.43 eV in a change between two junctions, which beats predicting no change (0.73 eV) only through one of the five. Two barriers calculated as 1.1 eV were measured as 0.16 and 0.30 eV, and one calculated as −0.54 eV as 0.15 eV. HSE06, which hadn't been chosen beforehand, did better on the same five, with 0.37 eV in a value and 0.16 eV in a change. The barrier for electrons did worse than predicting no change, with a mean error of 1.2 eV on six junctions, whose values were derived from valence offsets and gaps, or from tunnelling fits that their authors call underestimates (Kim et al., 2017 and 2019; Cho et al., 2021). Alloys and the gaps are unchecked.", "properties": {"barrier for holes": {"bar": "missed, with too few cases, an error in a change of 0.43 eV, against a bar of 0.35 and 0.73 for predicting no change, and an error in a value of 0.58 eV, against a bar of 0.17", "least_change_taken_as_resolved": "0.75 eV"}}, "failed": {"barrier for electrons": "an error in a change of 0.83 eV, against a bar of 0.13 and 0.27 for predicting no change"}}, "warnings": "An alloy is one small ordered cell, the interfaces are undoped, and the atoms don't vibrate. Whether a layer could be grown, or would relax its strain, separate or take another structure, is untested. Each bulk layer keeps a centre of inversion, so a ferroelectric is calculated unpolarised. The superlattice's free planes can polarise. In five junctions with a titanate, barring their moves in the plane changed the r²SCAN line-up by up to 0.05 eV. Relaxed in the DFT code's r²SCAN, eleven alloys' lattice constants lay from 0.1% below to 0.8% above the interpolated ones, so an alloy's strains can be out by that much. Two B cations in equal amounts are in rock-salt order, whose gap may be far from a random alloy's. The layers share an AO plane at one interface and a BO₂ plane at the other, and the barriers are the mean of the two. Those planes leave no charge even where the cations' valences differ, so any electron gas is left out.", "definitions": "The barrier for electrons is the second layer's conduction edge less the first's, and that for holes is the first's valence edge less the second's. Of the four methods, the last is the result, and the only one that the check against measurements speaks of. The substrate only sets the lattice in the plane. Strain is positive under tension, against a lattice that in an alloy is interpolated linearly between calculated ones.", "barriers_from_the_first_layer_into_the_second_eV": {"r²SCAN": {"electrons": -1.678, "holes": -0.286}, "HSE06": {"electrons": -1.745, "holes": -0.318}, "dielectric-dependent hybrid": {"electrons": -1.872, "holes": -0.59}, "that hybrid with spin–orbit coupling": {"electrons": -2.017, "holes": -0.585}}, "calculated_alignment": "straddling (type I)", "layers": [{"material": "CaZrO₃", "is_an_ordered_model_of_an_alloy": false, "strains_along_the_cell_vectors_in_the_plane_percent": [-0.49, -0.49], "principal_strains_in_the_plane_percent": [-0.49, -0.49], "strain_along_the_growth_percent": 0.29, "mean_bonds_A": {"Zr–O": 2.096}, "mean_B_O_B_angles_degrees": {"in the plane": 145.6, "across the plane": 144.7}, "electronic_permittivity_r2scan": 4.26, "share_of_exact_exchange": 0.235, "orbitals_of_the_edges_r2scan": {"valence": {"O 2p": 0.989, "Zr 4p": 0.011}, "conduction": {"O 2p": 0.033, "Zr 4d": 0.967}}, "gap_eV": {"r²SCAN": 4.521, "HSE06": 5.586, "dielectric-dependent hybrid": 6.194, "that hybrid with spin–orbit coupling": 6.178}, "structure_before_relaxing_A": {"symbols": ["O", "O", "O", "O", "O", "O", "O", "O", "O", "O", "O", "O", "Zr", "Zr", "Zr", "Zr", "Ca", "Ca", "Ca", "Ca"], "cell": [[5.643, 0.0, 0.0], [0.0, 5.643, 0.0], [0.0, 0.0, 8.043853]], "positions": [[1.269675, 1.551825, -0.201096], [4.091175, 1.269675, 0.201096], [1.551825, 4.373325, -0.201096], [4.373325, 4.091175, 0.201096], [0.28215, 0.0, 2.010963], [2.53935, 2.8215, 2.010963], [1.269675, 1.551825, 4.223023], [4.091175, 1.269675, 3.82083], [1.551825, 4.373325, 4.223023], [4.373325, 4.091175, 3.82083], [-0.28215, 0.0, 6.03289], [3.10365, 2.8215, 6.03289], [0.0, 0.0, 0.0], [2.8215, 2.8215, 0.0], [0.0, 0.0, 4.021927], [2.8215, 2.8215, 4.021927], [2.8215, 0.0, 2.010963], [0.0, 2.8215, 2.010963], [2.8215, 0.0, 6.03289], [0.0, 2.8215, 6.03289]]}, "structure_after_relaxing_A": {"symbols": ["O", "O", "O", "O", "O", "O", "O", "O", "O", "O", "O", "O", "Zr", "Zr", "Zr", "Zr", "Ca", "Ca", "Ca", "Ca"], "cell": [[5.643, 0.0, 0.0], [0.0, 5.643, 0.0], [0.0, 0.0, 8.043001]], "positions": [[1.115718, 1.703704, 7.587001], [3.937218, 1.117796, 0.456], [1.705782, 4.525204, 7.587001], [4.527282, 3.939296, 0.456], [0.597996, 0.226672, 2.01075], [2.223504, 3.048172, 2.01075], [1.115718, 1.703704, 4.477501], [3.937218, 1.117796, 3.565501], [1.705782, 4.525204, 4.477501], [4.527282, 3.939296, 3.565501], [5.045004, -0.226672, 6.032251], [3.419496, 2.594828, 6.032251], [0.0, 0.0, 0.0], [2.8215, 2.8215, 0.0], [-0.0, -0.0, 4.021501], [2.8215, 2.8215, 4.021501], [2.88298, -0.262074, 2.01075], [-0.06148, 2.559426, 2.01075], [2.76002, 0.262074, 6.032251], [0.06148, 3.083574, 6.032251]]}}, {"material": "K₀.₅Ag₀.₅TaO₃", "is_an_ordered_model_of_an_alloy": true, "strains_along_the_cell_vectors_in_the_plane_percent": [0.8, 0.8], "principal_strains_in_the_plane_percent": [0.8, 0.8], "strain_along_the_growth_percent": 0.22, "mean_bonds_A": {"Ta–O": 1.991}, "mean_B_O_B_angles_degrees": {"in the plane": 179.9, "across the plane": 179.9}, "electronic_permittivity_r2scan": 5.32, "share_of_exact_exchange": 0.188, "orbitals_of_the_edges_r2scan": {"valence": {"O 2p": 0.832, "Ag 4d": 0.167}, "conduction": {"Ta 5d": 0.98, "Ag 4d": 0.019}}, "gap_eV": {"r²SCAN": 2.556, "HSE06": 3.523, "dielectric-dependent hybrid": 3.732, "that hybrid with spin–orbit coupling": 3.576}, "structure_before_relaxing_A": {"symbols": ["O", "O", "O", "O", "O", "O", "O", "O", "O", "O", "O", "O", "Ta", "Ta", "Ta", "Ta", "K", "Ag", "K", "Ag"], "cell": [[5.643, 0.0, 0.0], [0.0, 5.643, 0.0], [0.0, 0.0, 7.879059]], "positions": [[1.269675, 1.551825, -0.196971], [4.091175, 1.269675, 0.196971], [1.551825, 4.373325, -0.196971], [4.373325, 4.091175, 0.196971], [0.282158, 0.0, 1.969765], [2.539342, 2.8215, 1.969765], [1.269675, 1.551825, 4.1365], [4.091175, 1.269675, 3.742559], [1.551825, 4.373325, 4.1365], [4.373325, 4.091175, 3.742559], [-0.282158, 0.0, 5.909294], [3.103658, 2.8215, 5.909294], [0.0, 0.0, 0.0], [2.8215, 2.8215, 0.0], [0.0, 0.0, 3.939529], [2.8215, 2.8215, 3.939529], [2.8215, 0.0, 1.969765], [0.0, 2.8215, 1.969765], [2.8215, 0.0, 5.909294], [0.0, 2.8215, 5.909294]]}, "structure_after_relaxing_A": {"symbols": ["O", "O", "O", "O", "O", "O", "O", "O", "O", "O", "O", "O", "Ta", "Ta", "Ta", "Ta", "K", "Ag", "K", "Ag"], "cell": [[5.643, 0.0, 0.0], [0.0, 5.643, 0.0], [0.0, 0.0, 7.934415]], "positions": [[1.412624, 1.408872, 7.932573], [4.232985, 1.411479, 0.001089], [1.410015, 4.231521, 7.933325], [4.230376, 4.234128, 0.001841], [0.00142, 0.000384, 1.983604], [2.819032, 2.821219, 1.983604], [1.412624, 1.408872, 3.969049], [4.232985, 1.411479, 3.966118], [1.410015, 4.231521, 3.968297], [4.230376, 4.234128, 3.965366], [5.64158, -0.000384, 5.950811], [2.823968, 2.821781, 5.950811], [-0.0, -0.0, -0.0], [2.8215, 2.8215, -0.0], [-0.0, -0.0, 3.967207], [2.8215, 2.8215, 3.967207], [2.821121, 0.000383, 1.983604], [-0.000274, 2.82103, 1.983604], [2.821879, -0.000383, 5.950811], [0.000274, 2.82197, 5.950811]]}}], "superlattice": {"thicknesses_A": {"CaZrO₃": 22.1, "K₀.₅Ag₀.₅TaO₃": 25.8}, "atoms_held": [1, 3, 6, 8, 11, 14, 17, 20, 23, 26, 29, 31, 34, 36, 39, 42, 45, 48, 51, 53, 56, 59, 63, 66, 70, 73, 76, 79, 82, 85, 89, 92, 95, 98, 102, 105, 108, 111, 115, 118], "structure_before_relaxing_A": {"symbols": ["O", "O", "O", "O", "O", "O", "O", "O", "O", "O", "O", "O", "O", "O", "O", "O", "O", "O", "O", "O", "O", "O", "O", "O", "O", "O", "O", "O", "O", "O", "O", "O", "O", "Zr", "Zr", "Zr", "Zr", "Zr", "Zr", "Zr", "Zr", "Zr", "Zr", "Zr", "Ca", "Ca", "Ca", "Ca", "Ca", "Ca", "Ca", "Ca", "Ca", "Ca", "Ca", "O", "O", "O", "O", "O", "O", "O", "O", "O", "O", "O", "O", "O", "O", "O", "O", "O", "O", "O", "O", "O", "O", "O", "O", "O", "O", "O", "O", "O", "O", "O", "O", "O", "O", "O", "O", "O", "O", "O", "Ta", "Ta", "Ta", "Ta", "Ta", "Ta", "Ta", "Ta", "Ta", "Ta", "Ta", "Ta", "Ta", "K", "K", "K", "Ag", "Ag", "Ag", "K", "K", "K", "K", "Ag", "Ag", "Ag"], "cell": [[5.643, 0.0, 0.0], [0.0, 5.643, 0.0], [0.0, 0.0, 47.905102]], "positions": [[1.115718, 1.703704, 47.449101], [1.115718, 1.703704, 7.587001], [1.115718, 1.703704, 15.630002], [3.937218, 1.117796, 8.499001], [3.937218, 1.117796, 16.542002], [1.705782, 4.525204, 47.449101], [1.705782, 4.525204, 7.587001], [1.705782, 4.525204, 15.630002], [4.527282, 3.939296, 8.499001], [4.527282, 3.939296, 16.542002], [0.597996, 0.226672, 2.01075], [0.597996, 0.226672, 10.053751], [0.597996, 0.226672, 18.096752], [2.223504, 3.048172, 2.01075], [2.223504, 3.048172, 10.053751], [2.223504, 3.048172, 18.096752], [1.115718, 1.703704, 4.477501], [1.115718, 1.703704, 12.520502], [1.115718, 1.703704, 20.563503], [3.937218, 1.117796, 3.565501], [3.937218, 1.117796, 11.608502], [3.937218, 1.117796, 19.651503], [1.705782, 4.525204, 4.477501], [1.705782, 4.525204, 12.520502], [1.705782, 4.525204, 20.563503], [4.527282, 3.939296, 3.565501], [4.527282, 3.939296, 11.608502], [4.527282, 3.939296, 19.651503], [5.045004, 5.416328, 6.032251], [5.045004, 5.416328, 14.075252], [3.419496, 2.594828, 6.032251], [3.419496, 2.594828, 14.075252], [3.419496, 2.594828, 22.118253], [-0.0, -0.0, -0.0], [-0.0, -0.0, 8.043001], [-0.0, -0.0, 16.086002], [2.8215, 2.8215, 8.043001], [2.8215, 2.8215, 16.086002], [-0.0, -0.0, 4.021501], [-0.0, -0.0, 12.064502], [-0.0, -0.0, 20.107503], [2.8215, 2.8215, 4.021501], [2.8215, 2.8215, 12.064502], [2.8215, 2.8215, 20.107503], [2.88298, 5.380926, 2.01075], [2.88298, 5.380926, 10.053751], [2.88298, 5.380926, 18.096752], [5.58152, 2.559426, 2.01075], [5.58152, 2.559426, 10.053751], [5.58152, 2.559426, 18.096752], [2.76002, 0.262074, 6.032251], [2.76002, 0.262074, 14.075252], [0.06148, 3.083574, 6.032251], [0.06148, 3.083574, 14.075252], [0.06148, 3.083574, 22.118253], [1.412624, 1.408872, 24.100015], [1.412624, 1.408872, 32.03443], [1.412624, 1.408872, 39.968845], [4.232985, 1.411479, 24.102946], [4.232985, 1.411479, 32.037361], [4.232985, 1.411479, 39.971776], [4.232985, 1.411479, 0.001089], [1.410015, 4.231521, 24.100767], [1.410015, 4.231521, 32.035182], [1.410015, 4.231521, 39.969597], [4.230376, 4.234128, 24.103698], [4.230376, 4.234128, 32.038113], [4.230376, 4.234128, 39.972528], [4.230376, 4.234128, 0.001841], [0.00142, 0.000384, 26.085461], [0.00142, 0.000384, 34.019876], [0.00142, 0.000384, 41.954291], [2.819032, 2.821219, 26.085461], [2.819032, 2.821219, 34.019876], [2.819032, 2.821219, 41.954291], [1.412624, 1.408872, 28.070906], [1.412624, 1.408872, 36.005321], [1.412624, 1.408872, 43.939736], [4.232985, 1.411479, 28.067975], [4.232985, 1.411479, 36.00239], [4.232985, 1.411479, 43.936805], [1.410015, 4.231521, 28.070154], [1.410015, 4.231521, 36.004569], [1.410015, 4.231521, 43.938984], [4.230376, 4.234128, 28.067223], [4.230376, 4.234128, 36.001638], [4.230376, 4.234128, 43.936053], [5.64158, 5.642616, 22.118253], [5.64158, 5.642616, 30.052668], [5.64158, 5.642616, 37.987083], [5.64158, 5.642616, 45.921498], [2.823968, 2.821781, 30.052668], [2.823968, 2.821781, 37.987083], [2.823968, 2.821781, 45.921498], [-0.0, -0.0, 24.101857], [-0.0, -0.0, 32.036272], [-0.0, -0.0, 39.970687], [2.8215, 2.8215, 24.101857], [2.8215, 2.8215, 32.036272], [2.8215, 2.8215, 39.970687], [2.8215, 2.8215, 0.0], [-0.0, -0.0, 28.069064], [-0.0, -0.0, 36.003479], [-0.0, -0.0, 43.937894], [2.8215, 2.8215, 28.069064], [2.8215, 2.8215, 36.003479], [2.8215, 2.8215, 43.937894], [2.821121, 0.000383, 26.085461], [2.821121, 0.000383, 34.019876], [2.821121, 0.000383, 41.954291], [5.642726, 2.82103, 26.085461], [5.642726, 2.82103, 34.019876], [5.642726, 2.82103, 41.954291], [2.821879, 5.642617, 22.118253], [2.821879, 5.642617, 30.052668], [2.821879, 5.642617, 37.987083], [2.821879, 5.642617, 45.921498], [0.000274, 2.82197, 30.052668], [0.000274, 2.82197, 37.987083], [0.000274, 2.82197, 45.921498]]}, "structure_after_relaxing_A": {"symbols": ["O", "O", "O", "O", "O", "O", "O", "O", "O", "O", "O", "O", "O", "O", "O", "O", "O", "O", "O", "O", "O", "O", "O", "O", "O", "O", "O", "O", "O", "O", "O", "O", "O", "Zr", "Zr", "Zr", "Zr", "Zr", "Zr", "Zr", "Zr", "Zr", "Zr", "Zr", "Ca", "Ca", "Ca", "Ca", "Ca", "Ca", "Ca", "Ca", "Ca", "Ca", "Ca", "O", "O", "O", "O", "O", "O", "O", "O", "O", "O", "O", "O", "O", "O", "O", "O", "O", "O", "O", "O", "O", "O", "O", "O", "O", "O", "O", "O", "O", "O", "O", "O", "O", "O", "O", "O", "O", "O", "O", "Ta", "Ta", "Ta", "Ta", "Ta", "Ta", "Ta", "Ta", "Ta", "Ta", "Ta", "Ta", "Ta", "K", "K", "K", "Ag", "Ag", "Ag", "K", "K", "K", "K", "Ag", "Ag", "Ag"], "cell": [[5.643, 0.0, 0.0], [0.0, 5.643, 0.0], [0.0, 0.0, 47.905102]], "positions": [[1.113761, 1.809902, 47.686071], [1.115718, 1.703704, 7.587001], [1.118049, 1.692582, 15.593683], [3.937218, 1.117796, 8.499001], [3.908776, 1.102707, 16.515987], [1.709639, 4.525544, 47.871541], [1.705782, 4.525204, 7.587001], [1.685806, 4.517822, 15.633295], [4.527282, 3.939296, 8.499001], [4.51473, 3.946698, 16.573202], [0.505882, 0.264508, 2.024719], [0.597996, 0.226672, 10.053751], [0.569861, 0.286092, 18.081564], [2.296597, 2.94666, 1.988801], [2.223504, 3.048172, 10.053751], [2.227161, 2.995199, 18.074316], [1.113014, 1.692041, 4.490877], [1.115718, 1.703704, 12.520502], [0.977802, 1.830234, 20.535685], [3.881271, 1.072468, 3.603615], [3.937218, 1.117796, 11.608502], [3.939656, 1.178352, 19.634551], [1.694695, 4.516659, 4.427903], [1.705782, 4.525204, 12.520502], [1.683002, 4.553759, 20.251533], [4.542023, 3.9073, 3.56682], [4.527282, 3.939296, 11.608502], [4.474966, 3.99033, 19.790743], [5.034709, 5.40694, 6.035745], [5.045004, 5.416328, 14.075252], [3.421171, 2.596174, 6.030265], [3.419496, 2.594828, 14.075252], [3.203772, 2.841734, 22.198123], [-0.001228, -0.015696, 0.018876], [0.0, 0.0, 8.043001], [-0.017579, 0.01789, 16.076786], [2.8215, 2.8215, 8.043001], [2.814639, 2.819454, 16.075212], [-0.034216, 0.010987, 4.03363], [0.0, 0.0, 12.064502], [0.022985, 0.030351, 20.060824], [2.831136, 2.816037, 4.035758], [2.8215, 2.8215, 12.064502], [2.739789, 2.803992, 20.072016], [2.816211, 5.408321, 1.983798], [2.88298, 5.380926, 10.053751], [2.851256, 5.378896, 18.118827], [5.578573, 2.603417, 1.938053], [5.58152, 2.559426, 10.053751], [5.544993, 2.608508, 18.168779], [2.744483, 0.260019, 6.011933], [2.76002, 0.262074, 14.075252], [0.063061, 3.083421, 6.031343], [0.06148, 3.083574, 14.075252], [-0.046034, 3.07202, 22.16514], [1.33363, 1.507123, 23.91804], [1.412624, 1.408872, 32.03443], [1.416314, 1.406951, 39.942038], [4.191717, 1.337755, 24.20421], [4.232985, 1.411479, 32.037361], [4.23196, 1.412341, 39.988705], [3.938287, 1.303024, 0.406222], [1.487339, 4.26413, 23.982709], [1.410015, 4.231521, 32.035182], [1.407135, 4.227398, 39.945692], [4.359174, 4.119025, 24.30208], [4.230376, 4.234128, 32.038113], [4.226777, 4.233581, 39.993465], [4.344796, 4.065294, 0.44738], [0.130173, 0.004995, 26.102675], [0.00142, 0.000384, 34.019876], [0.065369, -0.003682, 41.943939], [2.6869, 2.782554, 26.101018], [2.819032, 2.821219, 34.019876], [2.748051, 2.81202, 41.95686], [1.42278, 1.399708, 28.145479], [1.412624, 1.408872, 36.005321], [1.420424, 1.428433, 44.024356], [4.236038, 1.398022, 28.038656], [4.232985, 1.411479, 36.00239], [4.231012, 1.404344, 43.874316], [1.419875, 4.225704, 28.123526], [1.410015, 4.231521, 36.004569], [1.449547, 4.24407, 43.990941], [4.241794, 4.21926, 28.013888], [4.230376, 4.234128, 36.001638], [4.256874, 4.220612, 43.814887], [5.440515, 5.452332, 22.216083], [5.618087, 5.619052, 30.056047], [5.64158, 5.642616, 37.987083], [5.503865, 5.539467, 45.867253], [2.864472, 2.822475, 30.05572], [2.823968, 2.821781, 37.987083], [3.060477, 2.866062, 45.956829], [0.001336, 0.102605, 24.11729], [0.0, 0.0, 32.036272], [0.02177, 0.044131, 39.974066], [2.855534, 2.907986, 24.114291], [2.8215, 2.8215, 32.036272], [2.834613, 2.859384, 39.971184], [2.745125, 2.834283, 0.014833], [0.02563, 0.069587, 28.080039], [0.0, 0.0, 36.003479], [0.004582, 0.091206, 43.939393], [2.833615, 2.878833, 28.076989], [2.8215, 2.8215, 36.003479], [2.844366, 2.908833, 43.930879], [2.838097, 0.024057, 26.117009], [2.821121, 0.000383, 34.019876], [2.829716, 0.034835, 41.944982], [5.676415, 2.89598, 26.16796], [5.642726, 2.82103, 34.019876], [5.659764, 2.888657, 41.939108], [2.822766, 5.749805, 22.130012], [2.83246, 5.655913, 30.06461], [2.821879, 5.642617, 37.987083], [2.824013, 5.717038, 45.876936], [0.005843, 2.856464, 30.078151], [0.000274, 2.82197, 37.987083], [-0.026179, 2.910065, 45.874879]]}}, "run_times": ["r²SCAN relaxation of a strained layer in the DFT code, 4 runs (20 atoms): 21 to 37 s each on 16 vCPUs (AMD EPYC).", "r²SCAN bands and permittivity of a strained layer in the DFT code, 2 runs (20 atoms): 45 to 64 s each on 16 vCPUs (AMD EPYC).", "r²SCAN, HSE06, dielectric-dependent hybrid and spin–orbit levels of a strained layer in the DFT code, 2 runs (20 atoms): 83 to 138 s each on 16 vCPUs (AMD EPYC).", "r²SCAN relaxation of the superlattice (120 atoms): 374 s on 16 vCPUs (Intel Xeon)."]}